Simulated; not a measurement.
{"formula": "Mn2Ir", "space_group": "Cmcm", "property": "surface energy and work function", "of": {"face": "(1 3 1)", "termination": "Mn2Ir, with Mn2Ir at 2.20 Å beneath it as cut"}, "method": {"name": "r²SCAN on a slab", "program": "dft", "known_error": "In our r²SCAN tests on four faces of Fe and Ni, work functions were 0.25 to 1.0 eV too low, and Fe's mean surface energy matched measurement; other magnets' are untested."}, "notes": ["The slab was started in the crystal's magnetic order, and no other was tried at the face.", "The surface stress is rough: in our test on one face of a metal, it went from 0.8 to 1.9 N/m with the mesh and the thickness.", "The moments are sizes, for each element's outermost atoms, however deep those lie. Each is within a sphere whose radius is about 0.4 of its atom's shortest bond, so a change in that bond at the face changes the value by that alone.", "The cut breaks 26.5 Mn–Ir (2.65 to 2.72 Å), 18.6 Mn–Mn (2.63 to 2.77 Å) and 2.7 Ir–Ir (2.75 Å) bonds per nm², for the two new faces together.", "The slab is bare and stoichiometric. A learned potential (PET-OMat) chose its cut and starting positions, from which r²SCAN relaxed it. A reconstruction may have been missed, and no other thickness was tried.", "The values leave out spin–orbit coupling.", "The remaining notes are on the crystal's structure and ground state.", "r²SCAN can give a metal moments that are too large, or that the real one lacks, and can choose the wrong order.", "r²SCAN's large moments on Mn made several metals' volumes over 5% too large in our tests."], "caution": "The crystal's structure or ground state is in some doubt; see the notes after the results.", "values": {"surface_energy_J_per_m2": 2.02, "work_function_eV": 4.73, "tensile_surface_stress_averaged_over_directions_N_per_m": 1.2, "outer_atoms_move_out_from_slab_middle_A": {"Ir": -0.1, "Mn": 0.05}, "moment_within_spheres_of_topmost_atoms_μB": {"Mn": 3.94}, "their_moment_within_spheres_in_the_crystal_μB": {"Mn": 3.63}}, "structure": {"cell": {"a": 3.748, "b": 11.653, "c": 3.797}, "sites": [["Mn", "4c", 0, 0.0782, 0.25], ["Mn", "4c", 0, 0.7531, 0.25], ["Ir", "4c", 0, 0.4144, 0.25]], "relaxed_in": "r²SCAN", "starting_structure": "a calculated one from the Alexandria database", "slab": {"atoms": 30, "thickness_A": 11.0, "surface_cell": {"a": 5.33, "b": 7.2, "gamma": 101.1}}}, "ground_state": {"method": "r²SCAN", "program": "dft", "energy_above_hull_meV_per_atom": 12, "magnetic_order": "antiferromagnetic"}, "notes_on_the_results": {"notes": ["The remaining notes are on the crystal's structure and ground state.", "The crystal lies 12 meV per atom above another structure of this formula, one from our own calculations in space group Cmmm."]}, "run_times": {"this_property": ["The learned potential PET-OMat, first guess at the structure, which DFT may not use (6 atoms): 8 s on 4 vCPUs (AMD EPYC).", "The learned potential PET-OMat, screening and relaxations of candidate slabs, 3 runs (at most 96 atoms): from 17 s (1 face) to 2.7 min (13 faces) on 16 vCPUs, summing to 3.6 min.", "r²SCAN relaxation in a fixed cell, 3 runs (spin-polarised, cell with vacuum, 5 steps): from 41 s (12 atoms, 100 k-points) to 1.8 min (30 atoms, 35 k-points) on 16 vCPUs (AMD EPYC), summing to 3.5 min.", "r²SCAN single point, 6 runs (spin-polarised): from 31 s (12 atoms, 225 k-points, cell with vacuum) to 2.4 min (30 atoms, 88 k-points, cell with vacuum) on 16 vCPUs (AMD EPYC), summing to 6.3 min.", "Together these used 3.6 vCPU-hours.", "These runs were for 3 cuts of its faces together."]}}